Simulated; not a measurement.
{"formula": "Na3Sc2TiTe6", "space_group": "C2/m", "property": "refractive index and optical absorption", "method": {"name": "r²SCAN+rVV10 by independent particles, moved to HSE06's gap, without excitons, local fields, phonons or spin–orbit coupling", "program": "dft", "known_error": "We have no test on magnets, and in our tests on 54 other crystals with direct gaps over 1.2 eV, it missed the refractive index measured below the gap by 3% on average."}, "notes": ["In a magnet one shift for all transitions is crude, and those within an ion's own shell, which colour many such crystals, are missing. Its magnetic order, with its orbitals, has less symmetry than the given structure, and so adds to any difference between polarisations. Domains, or warmth, would average that part out. If p, d or f levels of Te form a band edge, spin–orbit coupling mixes them, which can brighten a weak or forbidden transition, though not one that parity forbids.", "Spin–orbit coupling, which is left out, narrows the band gap by an estimated 0.13 eV, and may move the onsets by as much.", "HSE06 can hold up moments and open a false gap in a compound that is really a metal, as many with one d electron or a mixed valence are.", "The onsets share the error of HSE06's gap. In our tests on 44 magnetic insulators of 3d metals, HSE06 missed the measured gap, mostly an edge of absorption, by 0.7 eV on average, and was usually too wide.", "The remaining notes are on the crystal's structure and ground state.", "Without a U, the gap in r²SCAN+rVV10 of a compound with moments on an open d shell can be several times too narrow.", "With spin–orbit coupling a gap in r²SCAN+rVV10 is usually too narrow, so it needn't be nearer the real one than the gap without.", "r²SCAN+rVV10 can choose the wrong magnetic order, or give one to a crystal that really has none."], "caution": "Some of these results are doubtful; see the notes after them.", "values": {"refractive_index_at_long_wavelengths": 2.9, "electronic_permittivity": 8.4, "refractive_index_at_589_nm": 3.44, "refractive_index_at_589_nm_by_polarisation": {"nearly perpendicular to the ab plane": 2.95, "at 15° from a": 3.66, "at 16° from b": 3.7}, "birefringence_at_long_wavelengths": 0.395, "birefringence_at_589_nm": 0.752, "abbe_number": null, "onset_of_direct_absorption_at_1_per_μm_eV": 1.28, "onset_above_band_gap_eV": 0.07, "onset_of_direct_absorption_at_10_per_μm_eV": 2.02, "direct_absorption_at_589_nm_per_μm": 12, "efficiency_of_an_ideal_solar_cell_0.5_μm_thick_by_direct_absorption_percent": 29.6}, "structure": {"cell": {"a": 7.222, "b": 12.52, "c": 7.792, "beta": 107.95}, "sites": [["Na", "2a", 0, 0, 0], ["Na", "4g", 0, 0.3313, 0], ["Sc", "4h", 0, 0.1671, 0.5], ["Ti", "2d", 0, 0.5, 0.5], ["Te", "4i", 0.2471, 0, 0.7197], ["Te", "8j", 0.2373, 0.3367, 0.7208]], "relaxed_in": "r²SCAN+rVV10", "starting_structure": "a calculated one from the Alexandria database"}, "ground_state": {"method": "r²SCAN+rVV10", "program": "dft", "energy_above_hull_meV_per_atom": 9, "magnetic_order": "antiferromagnetic", "kind_of_order_is_decided_in_this_method": false}, "notes_on_the_results": {"notes": ["Every transition is moved up by 0.60 eV, which makes the least direct gap 1.27 eV, as in HSE06. The band gap in HSE06 is 1.21 eV, and without phonons nothing is absorbed between the two.", "The transition across r²SCAN+rVV10's least direct gap is forbidden or nearly so: its Kane energy 2|p|²/m is under 0.01 eV. The first transition at that point whose mean Kane energy is 1 eV or more lies 1.51 eV higher.", "The polarisations' onsets lie close together: their spread, from where one reaches 1 per μm to where all do, is 0.04 eV.", "Up to 8 eV, the mean ε₂, smoothed by 0.1 eV, has peaks of 7.4 at 2.8 eV, 10 at 4.2 eV and 8.0 at 7.2 eV.", "Light of 589 nm lies above the direct gap, so the index there is the real part of a complex one, which we haven't tested and which can change fast with the wavelength. The mean index rises by 0.0482 from 656 to 486 nm, for an Abbe number of 50.7, which doesn't count, since the crystal absorbs at or near those wavelengths.", "Sunlight (AM1.5G) offers 39.5 mA/cm² above the band gap of 1.21 eV, of which a film 500 nm thick on a mirror, with no reflection at its front, absorbs 35.2 by direct transitions. With only the radiative loss of a perfect absorber with that gap, a film's efficiency would be 29.6%.", "The remaining notes are on the crystal's structure and ground state.", "The magnetic order is undecided, since the lowest states are too close to rank with confidence. The spins lie 7.2 Å or more apart and hardly couple, so they would be paramagnetic at all but the lowest temperatures.", "The gap depends on the order: in r²SCAN+rVV10 and on the same k-points, another state, with a net moment of 1.0 μB per formula unit, has a gap that is 0.11 eV narrower.", "In its magnetic order, a distortion shifts atoms by up to 0.02 Å, which is averaged out in the structure that is given.", "The ground state's band edges weren't searched for again with spin–orbit coupling, so its gap with that may be too wide."]}, "run_times": {"this_property": ["HSE06 single point with band energies (24 atoms, 12 k-points, bands at 10 k-points, spin-polarised): 4.5 min on 32 vCPUs (Intel Xeon).", "r²SCAN+rVV10 single point with independent-particle optics (24 atoms, 72 k-points, 306 bands, k·p interpolation between the k-points, spin-polarised): 7.0 min on 16 vCPUs (Intel Xeon).", "r²SCAN+rVV10 single point with independent-particle optics (24 atoms, 72 k-points, 1 k-point for the optics, 67 empty bands, spin-polarised): 22 min on 32 vCPUs (Intel Xeon).", "Together these used 16 vCPU-hours."]}}